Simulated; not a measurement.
{"formula": "RbLiSiH6", "space_group": "P312", "property": "Bader charges", "method": {"name": "r²SCAN, with Bader's analysis of the density", "program": "our DFT code", "known_error": "In our tests on over 100 crystals, our DFT code's and VASP's mean charges of an element differed by 0.01 e in the median, and by about 0.3 e at most, in perchlorates, where our DFT code's match a calculation with all the electrons."}, "notes": ["A Bader charge is not an oxidation state: in a salt it's usually smaller, and in an alloy it also counts how the atoms share the space.", "Our own script averages the atoms' charges, and gives any maximum of the density on a bond between two like atoms of a non-metal or metalloid to those atoms.", "The remaining notes are on the crystal's structure and ground state.", "The gap in r²SCAN is typically 20 to 30% too narrow, by our tests."], "values": {"mean_charges_e": {"Rb": 0.84, "Li": 0.88, "Si": 2.83, "H": -0.76}, "mean_basin_volumes_Å3": {"Rb": 29.4, "Li": 3.5, "Si": 4.6, "H": 12.1}}, "structure": {"cell": {"a": 4.748, "c": 5.828}, "sites": [["Rb", "1a", 0, 0, 0], ["Li", "1d", "1/3", "2/3", 0.5], ["Si", "1f", "2/3", "1/3", 0.5], ["H", "6l", 0.4, 0.0507, 0.6583]], "relaxed_in": "r²SCAN", "starting_structure": "a calculated one from the Alexandria database"}, "ground_state": {"method": "r²SCAN", "program": "our DFT code", "energy_above_hull_meV_per_atom": 43, "magnetic_order": "none"}, "notes_on_the_results": {"notes": ["The basins leave out 3% of the cell, where the density is under 0.001 electrons per bohr³."]}, "run_times": {"this_property": ["Our DFT code, r²SCAN single point with Bader charges (9 atoms, 448 k-points): 17 s on 4 vCPUs (Intel Xeon)."]}}